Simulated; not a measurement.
{"title": "First ligand exchange, on Ge(100)-(2×1), with one SH and one H on each dimer, and every SH on the same side of the row: TiCl₄ binds at S–H and loses Cl as HCl", "sort": "first ligand exchange", "process": "Steps of this sort occur in a precursor's half-cycle of atomic layer deposition. These molecules and this surface are one of many combinations that were calculated for comparison, and need not be a working process.", "equation": "S–H* + TiCl₄ → S–TiCl₃* + HCl", "notation": "A star marks what is bound to the surface.", "surface": "Ge(100)-(2×1), with one SH and one H on each dimer, and every SH on the same side of the row", "molecules": ["TiCl₄, titanium tetrachloride", "HCl, hydrogen chloride"], "series": [{"series": "on several surfaces: TiCl₄ binds at X–H and loses Cl as HCl", "what_changes": "the surface", "here": "Ge(100)-(2×1), with one SH and one H on each dimer, and every SH on the same side of the row"}, {"series": "on Ge(100)-(2×1), with one SH and one H on each dimer, and every SH on the same side of the row: MCl₄ binds at S–H and loses Cl as HCl", "what_changes": "the central atom M", "here": "Ti"}, {"series": "on Ge(100)-(2×1), with one SH and one H on each dimer, and every SH on the same side of the row: TiL₄ binds at S–H and loses L as HL", "what_changes": "the ligand L", "here": "Cl"}], "method": {"slab": "The slab was cut from the bulk crystal, with 7 atomic layers and an H-capped back. The lowest 2 layers and their H are held. The best arrangements from annealing with the learned potential PET-MAD-S were at most 0.01 eV lower in DFT. The cell has r²SCAN+rVV10's own lattice constants. For this record DFT relaxed all but the 32 held atoms of the slab's 84 (Ge₅₆H₂₄S₄), in a periodic cell of 11.31 by 11.31 Å at 90° (1.28 nm²) that is 27.5 Å high.", "dft": "Plane-wave PAW DFT in our DFT code, with a cutoff of 510 eV (around which the plane waves fade out), a 2×2 mesh of k-points shifted from Γ by 0.5 and 0.5 of a step, Gaussian smearing of 0.01 eV and a dipole correction. Each gas is one molecule in a box, at the same cutoff. Structures were converged on r²SCAN+rVV10's own forces, to 0.03 eV/Å unless a doubt says otherwise, by our optimiser, in which a learned potential only chooses the next point. Each energy is then a single point with a search for lower electronic states, magnetic ones included. The values in HSE06-D3(BJ), rev-vdW-DF2 and RPBE are such single points on r²SCAN+rVV10's structures, and not those methods' own minima or saddles. RPBE has no dispersion term, so can put a state that dispersion binds, as it does a large adsorbed molecule, far too high.", "search": "Paths were searched with the potential PET-MAD (PET-MAD-S 1.6, learned from r²SCAN without spin), with D3(BJ) added. From 8 choices of reacting atoms it relaxed 224 poses with the bonds half made, tried to climb from 32 of them to saddles, and drove the bonds from 20 other starts, and found 52 paths, repeats included. The choices were of these sorts: at an SH bonded to one Ge, with that group's own hydrogen; at an SH bonded to one Ge, with that group's own hydrogen, from a start that also touches an SH bonded to one Ge. A second learned potential made 163 further searches for saddles and relaxed 200 poses of the adsorbed gas. 7 of the lowest paths were then tried in DFT. The record gives one that runs downhill from the gas if there is one, and otherwise the lowest, preferring those without side reactions. Each saddle has a negative curvature in DFT, and was followed down on both sides. A lower path, or another reaction altogether, may exist. Any barrier between the gas and the path's start wasn't searched for in DFT.", "clusters": "A value “on a cluster” is the slab's in HSE06-D3(BJ), plus the named method's less HSE06-D3(BJ)'s on H8Cl4Ge3S2Ti, which is cut from each structure around the reacting atoms, with H on its 6 cut bonds. A gas is its own cluster. Those runs are our DFT code's, all-electron and scalar-relativistic, with the functionals in x2c-TZVPPall with added diffuse functions, and with no counterpoise correction. Whatever the cluster leaves out, such as most of a molecule's binding by dispersion, stays the hybrid's. As a test of the cut, the change from r²SCAN+rVV10 to HSE06-D3(BJ) in the barrier differs by 0.04 eV between cluster and slab, or 6% of that value.", "zero_point_terms": "They are harmonic, from the vibrations of 8 atoms at and around the reacting bonds, with all the others held. Each is for r²SCAN+rVV10's own states, and needn't suit a method whose value is between others.", "warnings": "The optimiser's points go through the program's interface for dynamics, which can warn of a trajectory's energy whenever the search jumps to an unrelated structure. A real change of electronic state at a given structure shows against its single point, and is then listed as a doubt."}, "known_errors": ["This sort of step missed our check against measurements. Against 4 measured apparent activation energies, of silanes with silica's OH and of water with Al–CH₃, with zero-point terms added, r²SCAN+rVV10 was off by 0.27 eV on average (31% of their mean size), and too low in 2. On the same structures the error was 0.26 eV (30%) in HSE06-D3(BJ), 0.28 eV (33%) in rev-vdW-DF2, 0.48 eV (56%) in RPBE. Of 5 differences over 0.3 eV between those cases, r²SCAN+rVV10 had the right sign in 3, and was off by 0.45 eV (55%) on average. One reference was measured in supercritical CO₂, and one is our slope through two measured rates. No barrier of a metal precursor, or on a nitride, was checked. As a rough test of energies, one molecule's ligand exchanges in r²SCAN+rVV10 released this share of a whole cycle's measured heat, which includes the film's condensation: 72% for Al₂O₃.", "In 97 random steps of this kind, searched with one potential, a second search with twice the tries found a path more than 0.1 eV lower, or one with no barrier, in 16, where barriers averaged 0.9 eV. Three slower ones hadn't ended, and neither search can find a mechanism that wasn't among its routes.", "On our structures, mostly of non-metals, VASP's single points repeated 133 of r²SCAN+rVV10's barriers to 0.008 eV on average (1% of their mean size), and 159 reaction energies to 0.012 eV (1%). A finer k-mesh moved such values by under 0.01 eV on average (under 1%), and by 0.17 eV at most.", "Energies are electronic ones, extrapolated to no smearing, with no zero-point, thermal or entropy terms and no spin–orbit coupling. They hold for this slab and coverage, and the slab's size wasn't varied for this case."], "reacting_bonds": {"site_and_mechanism": "at an SH bonded to one Ge, with that group's own hydrogen", "bonds_to_form": ["H74–Cl86", "Ti85–S73"], "bonds_to_break": ["S73–H74"], "bonds_free_to_break_or_stay": ["Ti85–Cl86"]}, "outcome": "One saddle was found on the path.", "values": [{"quantity": "barrier", "definition": "The energy of the saddle less that of the adsorbed complex. The path itself starts 0.03 eV above the latter, and no barrier between those two was calculated.", "eV": {"r²SCAN+rVV10": 0.75, "HSE06-D3(BJ)": 0.8, "rev-vdW-DF2": 0.7, "RPBE": 0.47, "ωB97M-V on a cluster": 0.98}, "agreement": "The slab's 3 methods with dispersion span 0.10 eV, or 13% of r²SCAN+rVV10's value.", "zero_point_term_to_add_eV": {"r²SCAN+rVV10": -0.08}}, {"quantity": "saddle's energy from the gas", "definition": "The energy of the saddle less that of the reactants apart. It's negative where the saddle lies below the gas's level.", "eV": {"r²SCAN+rVV10": 0.27, "HSE06-D3(BJ)": 0.13, "rev-vdW-DF2": 0.33, "RPBE": 1.26, "ωB97M-V on a cluster": 0.37}, "agreement": "The slab's 3 methods with dispersion agree on the sign, and span 0.20 eV, or 74% of r²SCAN+rVV10's value. RPBE, without dispersion, has the same sign as r²SCAN+rVV10.", "zero_point_term_to_add_eV": {"r²SCAN+rVV10": -0.05}}, {"quantity": "reverse barrier", "definition": "The energy of the saddle less that of the path's end.", "eV": {"r²SCAN+rVV10": 0.03, "HSE06-D3(BJ)": 0.07, "rev-vdW-DF2": 0.03, "RPBE": 0.04, "ωB97M-V on a cluster": 0.2}, "agreement": "The slab's 3 methods with dispersion span 0.04 eV.", "zero_point_term_to_add_eV": {"r²SCAN+rVV10": -0.04}}, {"quantity": "largest rise", "definition": "Each method's own largest rise from one state to a later one, between the reactants and the products, among the states that it calculated. In r²SCAN+rVV10 it's from the adsorbed complex to the saddle.", "eV": {"r²SCAN+rVV10": 0.75, "HSE06-D3(BJ)": 0.8, "rev-vdW-DF2": 0.7, "RPBE": 1.26, "ωB97M-V on a cluster": 0.98}, "agreement": "The slab's 3 methods with dispersion span 0.10 eV, or 13% of r²SCAN+rVV10's value.", "zero_point_term_to_add_eV": {"r²SCAN+rVV10": -0.08}}, {"quantity": "adsorption energy", "definition": "The energy of the adsorbed complex less that of the reactants apart. It's negative where the gas binds, before it reacts. Only places near the reacting sites were searched.", "eV": {"r²SCAN+rVV10": -0.48, "HSE06-D3(BJ)": -0.67, "rev-vdW-DF2": -0.38, "RPBE": 0.79, "ωB97M-V on a cluster": -0.6}, "agreement": "The slab's 3 methods with dispersion agree on the sign, and span 0.29 eV, or 60% of r²SCAN+rVV10's value. RPBE, without dispersion, has the opposite sign to r²SCAN+rVV10.", "zero_point_term_to_add_eV": {"r²SCAN+rVV10": 0.03}}, {"quantity": "reaction energy", "definition": "The energy of the products apart less that of the reactants apart. It's negative where the step releases energy. The surface after was relaxed from this path's end, and may not be in its lowest form.", "eV": {"r²SCAN+rVV10": 0.26, "HSE06-D3(BJ)": 0.07, "rev-vdW-DF2": 0.27, "RPBE": 0.78, "ωB97M-V on a cluster": 0.17}, "agreement": "The slab's 3 methods with dispersion agree on the sign, and span 0.20 eV, or 77% of r²SCAN+rVV10's value. RPBE, without dispersion, has the same sign as r²SCAN+rVV10.", "zero_point_term_to_add_eV": {"r²SCAN+rVV10": -0.05}}, {"quantity": "reaction energy to the lowest product found", "definition": "The same equation's energy, to the lowest product of a separate search over sites and conformers, which a learned potential proposed and DFT relaxed. No path to that product was calculated. This case's series take this value. Its route or site, before it relaxed: at an SH bonded to one Ge, with that group's own hydrogen. In it S73 is bonded to Ti85 and Ge49; Ti85 is bonded to Cl89, Cl86, Cl88 and S73.", "eV": {"r²SCAN+rVV10": 0.15, "HSE06-D3(BJ)": -0.07, "rev-vdW-DF2": 0.15, "RPBE": 0.7}, "agreement": "The slab's 3 methods with dispersion disagree on the sign, and span 0.22 eV, or 147% of r²SCAN+rVV10's value. RPBE, without dispersion, has the same sign as r²SCAN+rVV10."}, {"quantity": "reaction energy before anything leaves", "definition": "The energy of the path's end less that of the reactants apart.", "eV": {"r²SCAN+rVV10": 0.23, "HSE06-D3(BJ)": 0.06, "rev-vdW-DF2": 0.29, "RPBE": 1.22, "ωB97M-V on a cluster": 0.17}, "agreement": "The slab's 3 methods with dispersion agree on the sign, and span 0.23 eV, or 100% of r²SCAN+rVV10's value. RPBE, without dispersion, has the same sign as r²SCAN+rVV10.", "zero_point_term_to_add_eV": {"r²SCAN+rVV10": 0.0}}, {"quantity": "desorption energy of what leaves", "definition": "The energy of the products apart less that of the path's end. It includes the surface's relaxation afterwards, and no barrier to it was searched for.", "eV": {"r²SCAN+rVV10": 0.02, "HSE06-D3(BJ)": 0.0, "rev-vdW-DF2": -0.03, "RPBE": -0.43, "ωB97M-V on a cluster": 0.0}, "agreement": "The slab's 3 methods with dispersion lie on both sides of zero, and span 0.05 eV.", "zero_point_term_to_add_eV": {"r²SCAN+rVV10": -0.04}}], "rate_constants": {"about": "log₁₀ of rates in s⁻¹ over one saddle at one site, by harmonic transition-state theory. Each takes its method's energies, and r²SCAN+rVV10's quantum vibrations of the atoms that the zero-point terms cover, with those under 50 cm⁻¹ raised to that. The spread is that of the methods with dispersion. It isn't the whole error, since tunnelling, other paths, anharmonic motion and the other atoms' entropy are left out. None is given where a barrier is too low for the theory, or from a molecule that the method binds by under 3kT. They haven't been checked against measurements, and aren't rates of growth or etching.", "tables": [{"of": "From the gas over the saddle. It's for a free site and an ideal gas at 1 Torr, and holds while adsorbed molecules mostly desorb again. None is given where they would mostly fill the site.", "rates": [{"celsius": 100, "log10_per_second": {"r²SCAN+rVV10": -3.1, "HSE06-D3(BJ)": -1.3, "rev-vdW-DF2": -3.9, "RPBE": -16.5, "ωB97M-V on a cluster": -4.6}, "spread_in_decades": 3.3}, {"celsius": 200, "log10_per_second": {"r²SCAN+rVV10": -2.3, "HSE06-D3(BJ)": -0.9, "rev-vdW-DF2": -3.0, "RPBE": -12.9, "ωB97M-V on a cluster": -3.5}, "spread_in_decades": 2.6}, {"celsius": 300, "log10_per_second": {"r²SCAN+rVV10": -1.8, "HSE06-D3(BJ)": -0.6, "rev-vdW-DF2": -2.3, "RPBE": -10.5, "ωB97M-V on a cluster": -2.8}, "spread_in_decades": 2.2}, {"celsius": 400, "log10_per_second": {"r²SCAN+rVV10": -1.4, "HSE06-D3(BJ)": -0.4, "rev-vdW-DF2": -1.9, "RPBE": -8.8, "ωB97M-V on a cluster": -2.2}, "spread_in_decades": 1.8}]}, {"of": "From the adsorbed complex over the saddle. The molecule can desorb instead, so this doesn't rank gases by how readily they react.", "rates": [{"celsius": 100, "log10_per_second": {"r²SCAN+rVV10": 3.7, "HSE06-D3(BJ)": 2.9, "rev-vdW-DF2": 4.3, "RPBE": null, "ωB97M-V on a cluster": 0.6}, "spread_in_decades": 3.7}, {"celsius": 200, "log10_per_second": {"r²SCAN+rVV10": 5.6, "HSE06-D3(BJ)": 5.0, "rev-vdW-DF2": 6.1, "RPBE": null, "ωB97M-V on a cluster": 3.2}, "spread_in_decades": 2.9}, {"celsius": 300, "log10_per_second": {"r²SCAN+rVV10": 6.9, "HSE06-D3(BJ)": 6.4, "rev-vdW-DF2": 7.3, "RPBE": null, "ωB97M-V on a cluster": 4.8}, "spread_in_decades": 2.5}, {"celsius": 400, "log10_per_second": {"r²SCAN+rVV10": 7.7, "HSE06-D3(BJ)": 7.3, "rev-vdW-DF2": 8.1, "RPBE": null, "ωB97M-V on a cluster": 6.0}, "spread_in_decades": 2.1}]}]}, "states": {"about": "All of these are r²SCAN+rVV10's, unless a key names another method. An atom's number is its place in the cell, and a bonded neighbour is any atom within about 1.3 times the sum of the covalent radii, which at a saddle can be a mere contact. Energies count from the surface before the step, with any arriving gas far away. An imaginary wavenumber is from DFT's curvature along a direction that the optimiser's model gave, so its size is a lower limit. Stiff vibrations are the harmonic ones above 1300 cm⁻¹, of the atoms around the reacting bonds alone. Bader's charges are left out where their basins were doubtful, and on a slab with covalent bonds between like atoms, where their signs can mislead. Löwdin's are on another scale, and are too positive by the electrons that their orbitals miss, as their mean shows. A slab's gap and edges are those of the whole thin slab at its k-points, surface states and underside included, so they aren't the material's own. Those points omit Γ, so they can overstate even the slab's gap, and serve only to compare states. Where a molecule has no bound empty level, its LUMO is a state of its box. The dipole is the whole cell's, and is positive where its positive end is on top.", "in_order": [{"state": "the surface before the step", "is": "a minimum", "lengths_Å": {"S73–H74": 1.35}, "stiff_vibrations_per_cm": [2657], "bonded_neighbours_Å": {"S73": "H74 1.35, Ge49 2.26", "H74": "S73 1.35"}, "loewdin_charges_e": {"S73": -0.21, "H74": 0.16, "mean of all atoms": 0.03}, "gap_eV": {"r²SCAN+rVV10": 1.38, "HSE06-D3(BJ)": 1.78}, "band_edges_from_the_vacuum_eV": {"r²SCAN+rVV10": {"highest_filled": -5.39, "lowest_empty": -4.02}, "HSE06-D3(BJ)": {"highest_filled": -5.61, "lowest_empty": -3.83}}, "dipole_e_Å": -0.36}, {"state": "the arriving gas", "is": "a molecule of TiCl₄", "lengths_Å": {"Ti85–Cl86": 2.17}, "bonded_neighbours_Å": {"Ti85": "Cl89 2.17, Cl87 2.17, Cl88 2.17, Cl86 2.17", "Cl86": "Ti85 2.17"}, "loewdin_charges_e": {"Ti85": 1.12, "Cl86": -0.24, "mean of all atoms": 0.03}, "homo_lumo_gap_eV": {"r²SCAN+rVV10": 4.07, "HSE06-D3(BJ)": 5.11}}, {"state": "the adsorbed complex", "is": "a minimum off the path, the lowest that was found with the gas whole, which may lie at another site", "energy_eV": -0.48, "lengths_Å": {"Ti85–Cl86": 2.2, "Ti85–S83": 2.73, "Ti85–S73": 2.9}, "stiff_vibrations_per_cm": [2675], "bonded_neighbours_Å": {"S73": "H74 1.34, Ge49 2.28, Ti85 2.90", "S83": "H84 1.34, Ge56 2.29, Ti85 2.73", "Ti85": "Cl86 2.20, Cl88 2.22, Cl87 2.23, Cl89 2.30, S83 2.73, S73 2.90", "Cl86": "Ti85 2.20"}, "loewdin_charges_e": {"S73": -0.15, "S83": -0.12, "Ti85": 1.07, "Cl86": -0.24, "mean of all atoms": 0.03}, "gap_eV": {"r²SCAN+rVV10": 1.19, "HSE06-D3(BJ)": 1.78}, "dipole_e_Å": -0.76, "other_bonds_since_the_reactants": "S83–Ti85 formed"}, {"state": "the path's start", "is": "a minimum", "energy_eV": -0.45, "lengths_Å": {"H74–Cl86": 2.93, "Ti85–S73": 2.8, "S73–H74": 1.35, "Ti85–Cl86": 2.27}, "other_bonds_since_the_reactants": "S83–Ti85 formed"}, {"state": "the saddle", "is": "a saddle", "energy_eV": 0.27, "lengths_Å": {"H74–Cl86": 1.42, "Ti85–S73": 2.51, "S73–H74": 1.82, "Ti85–Cl86": 2.69}, "angles_deg": {"S73–H74–Cl86": 143, "Ti85–Cl86–H74": 71, "H74–S73–Ti85": 72, "Cl86–Ti85–S73": 72}, "imaginary_wavenumber_per_cm": 104, "stiff_vibrations_per_cm": [1450], "bonded_neighbours_Å": {"S73": "Ge49 2.23, Ti85 2.51", "H74": "Cl86 1.42", "Ti85": "Cl88 2.19, Cl89 2.20, Cl87 2.23, Cl86 2.69, S73 2.51, S83 2.80", "Cl86": "H74 1.42, Ti85 2.69"}, "loewdin_charges_e": {"S73": -0.39, "H74": 0.2, "Ti85": 1.08, "Cl86": -0.2, "mean of all atoms": 0.03}, "gap_eV": {"r²SCAN+rVV10": 1.07, "HSE06-D3(BJ)": 1.69}, "dipole_e_Å": -0.75, "other_bonds_since_the_reactants": "S83–Ti85 formed"}, {"state": "the path's end", "is": "a minimum", "energy_eV": 0.23, "lengths_Å": {"H74–Cl86": 1.29, "Ti85–S73": 2.39, "S73–H74": 2.7, "Ti85–Cl86": 2.91}, "stiff_vibrations_per_cm": [2817], "bonded_neighbours_Å": {"S73": "Ge49 2.22, Ti85 2.39", "H74": "Cl86 1.29", "Ti85": "Cl89 2.20, Cl88 2.21, Cl87 2.26, Cl86 2.91, S73 2.39, S83 2.77", "Cl86": "H74 1.29, Ti85 2.91"}, "loewdin_charges_e": {"S73": -0.44, "H74": 0.26, "Ti85": 1.07, "Cl86": -0.1, "mean of all atoms": 0.03}, "gap_eV": {"r²SCAN+rVV10": 1.19, "HSE06-D3(BJ)": 1.74}, "dipole_e_Å": -0.76, "other_bonds_since_the_reactants": "S83–Ti85 formed"}, {"state": "the surface after the step", "is": "a minimum", "lengths_Å": {"Ti85–S73": 2.27}, "bonded_neighbours_Å": {"S73": "Ge49 2.25, Ti85 2.27", "Ti85": "Cl87 2.20, Cl88 2.20, Cl89 2.22, S73 2.27"}, "loewdin_charges_e": {"S73": -0.35, "Ti85": 1.07, "mean of all atoms": 0.03}, "gap_eV": {"r²SCAN+rVV10": 1.27, "HSE06-D3(BJ)": 1.77}, "band_edges_from_the_vacuum_eV": {"r²SCAN+rVV10": {"highest_filled": -5.83, "lowest_empty": -4.56}, "HSE06-D3(BJ)": {"highest_filled": -6.04, "lowest_empty": -4.26}}, "dipole_e_Å": -0.67}, {"state": "the leaving gas", "is": "a molecule of HCl", "lengths_Å": {"H74–Cl86": 1.28}, "stiff_vibrations_per_cm": [2971], "bonded_neighbours_Å": {"H74": "Cl86 1.28", "Cl86": "H74 1.28"}, "loewdin_charges_e": {"H74": 0.28, "Cl86": -0.19, "mean of all atoms": 0.05}, "homo_lumo_gap_eV": {"r²SCAN+rVV10": 7.77, "HSE06-D3(BJ)": 8.29}}]}, "structures": {"about": "Positions in Å of the reacting groups and the atoms that hold them, with the vacuum along +z. The slab is periodic in its plane, so two bonded atoms may be printed a cell apart. The minima and saddles are r²SCAN+rVV10's.", "the path's start": "Ge49 6.22 5.11 15.21; S73 5.83 5.83 17.33; H74 5.13 6.92 16.97; S83 2.45 3.10 17.14; Ti85 4.14 4.38 19.03; Cl86 2.73 6.06 18.43; Cl87 2.85 3.20 20.37; Cl88 5.33 5.40 20.57; Cl89 5.62 2.80 18.32", "the saddle": "Ge49 6.15 5.09 15.25; S73 5.58 5.82 17.28; H74 3.92 6.41 17.74; S83 2.74 3.31 17.13; Ti85 4.63 4.24 18.98; Cl86 2.91 6.29 18.72; Cl87 3.08 3.33 20.30; Cl88 5.79 5.24 20.55; Cl89 5.91 2.53 18.43", "the path's end": "Ge49 6.14 5.10 15.26; S73 5.27 5.90 17.14; H74 3.07 7.13 18.12; S83 2.75 3.37 17.13; Ti85 4.72 4.31 18.83; Cl86 2.69 6.38 19.10; Cl87 3.23 3.40 20.27; Cl88 5.93 5.32 20.38; Cl89 6.01 2.62 18.28"}, "run_times": ["search for the step's paths with the learned potential PET-MAD and D3(BJ) (89 atoms): 1,517 s on 16 vCPUs (Intel Xeon).", "first guesses at the step's saddles with the learned potential PET-MAD and D3(BJ) (89 atoms): 317 s on 16 vCPUs (AMD EPYC).", "searches for saddles and their ends with a learned potential, and not DFT, 3 runs (89 atoms): 23 to 163 s each on one shared H100.", "turning groups about their bonds, with no energies: 3 s on 4 vCPUs (AMD EPYC).", "relaxations with a learned potential, and not DFT, 2 runs (87 to 89 atoms): 37 to 40 s each on one shared H100.", "checks of the proposed structures with the learned potential PET-MAD and D3(BJ), 2 runs (89 atoms): 25 to 218 s each on 8 vCPUs (AMD EPYC, Intel Xeon).", "r²SCAN+rVV10 relaxation in our DFT code, with the learned potential PET-MAD choosing the steps, 11 runs (84 to 89 atoms): 47 to 209 s each on 16 vCPUs (AMD EPYC, Intel Xeon).", "r²SCAN+rVV10 single point in our DFT code, with a search for lower electronic states, 14 runs (84 to 89 atoms): 100 to 576 s each on 16 vCPUs (AMD EPYC, Intel Xeon, Intel Xeon 6975P-C, Intel Xeon Platinum 8488C).", "r²SCAN+rVV10 relaxation of a molecule in our DFT code, with the learned potential PET-MAD choosing the steps, 2 runs (2 to 5 atoms): 15 to 47 s each on 8 vCPUs (AMD EPYC, Intel Xeon).", "r²SCAN+rVV10 single point of a molecule in our DFT code, with a search for lower electronic states, 2 runs (2 to 5 atoms): 22 to 28 s each on 8 vCPUs (AMD EPYC, AMD EPYC 9755).", "r²SCAN+rVV10 search for saddles and their ends in our DFT code, with the learned potential PET-MAD choosing the steps (89 atoms): 4,921 s on 16 vCPUs (Intel Xeon).", "search for the lowest product with the learned potential PET-MAD and D3(BJ) (89 atoms): 258 s on 16 vCPUs (AMD EPYC).", "rev-vdW-DF2 single point in our DFT code, with a search for lower electronic states, 2 runs (84 to 87 atoms): 128 to 249 s each on 16 vCPUs (AMD EPYC, AMD EPYC 9755).", "RPBE single point in our DFT code, with a search for lower electronic states, 2 runs (84 to 87 atoms): 90 to 209 s each on 16 vCPUs (AMD EPYC, Intel Xeon).", "HSE06-D3(BJ) single point in our DFT code, with a search for lower electronic states (87 atoms): 23 s on one H100.", "rev-vdW-DF2 single point of a molecule in our DFT code, with a search for lower electronic states, 2 runs (2 to 5 atoms): 12 to 15 s each on 8 vCPUs (AMD EPYC, AMD EPYC 9755).", "RPBE single point of a molecule in our DFT code, with a search for lower electronic states, 2 runs (2 to 5 atoms): 6 to 8 s each on 8 vCPUs (AMD EPYC, AMD EPYC 9755).", "HSE06-D3(BJ) single point of a molecule in our DFT code, with a search for lower electronic states, 2 runs (2 to 5 atoms): 17 to 18 s each on 8 vCPUs (AMD EPYC, AMD EPYC 9755).", "HSE06-D3(BJ) single point in our DFT code, with a search for lower electronic states (84 atoms): 22 s on one H200.", "rev-vdW-DF2 single points on 4 structures in our DFT code, with a search for lower electronic states (89 atoms): 590 s on 16 vCPUs (AMD EPYC).", "RPBE single points on 4 structures in our DFT code, with a search for lower electronic states (89 atoms): 1,040 s on 16 vCPUs (Intel Xeon).", "HSE06-D3(BJ) single points on 4 structures in our DFT code, with a search for lower electronic states (89 atoms): 94 s on one H100.", "r²SCAN+rVV10 force constants by finite differences in our DFT code, 5 runs (84 to 89 atoms): 331 to 1,406 s each on 16 vCPUs (AMD EPYC, Intel Xeon).", "r²SCAN+rVV10 force constants by finite differences in our DFT code, 2 runs (2 to 5 atoms): 35 to 82 s each on 8 vCPUs (AMD EPYC, AMD EPYC 9755).", "single points of a molecule or a capped cluster in HSE06-D3(BJ), ωB97M-V, r²SCAN+rVV10, in a triple-zeta basis, in our DFT code, 7 runs (2 to 18 atoms): 2 to 44 s each on 8 vCPUs (AMD EPYC, AMD EPYC 9755)."]}